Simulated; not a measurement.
{"formula": "RbLuSe2", "space_group": "R-3m", "property": "Bader charges", "method": {"name": "r²SCAN+rVV10, with Bader's analysis of the density", "program": "our DFT code", "known_error": "In our tests on over 100 crystals, our DFT code's and VASP's mean charges of an element differed by 0.01 e in the median, and by about 0.3 e at most, in perchlorates, where our DFT code's match a calculation with all the electrons."}, "notes": ["A Bader charge is not an oxidation state: in a salt it's usually smaller, and in an alloy it also counts how the atoms share the space.", "Our own script averages the atoms' charges, and gives any maximum of the density on a bond between two like atoms of a non-metal or metalloid to those atoms.", "The remaining notes are on the crystal's structure and ground state.", "The gap in r²SCAN+rVV10 is typically 20 to 30% too narrow, by our tests."], "values": {"mean_charges_e": {"Rb": 0.78, "Lu": 1.93, "Se": -1.36}, "mean_basin_volumes_Å3": {"Rb": 27.6, "Lu": 14.7, "Se": 36.6}}, "structure": {"cell": {"a": 4.113, "c": 23.645}, "sites": [["Rb", "3a", 0, 0, 0], ["Lu", "3b", 0, 0, 0.5], ["Se", "6c", 0, 0, 0.2314]], "relaxed_in": "r²SCAN+rVV10", "starting_structure": "a measured one from the Crystallography Open Database"}, "ground_state": {"method": "r²SCAN+rVV10", "program": "our DFT code", "energy_above_hull_meV_per_atom": 0, "magnetic_order": "none"}, "run_times": {"this_property": ["Our DFT code, r²SCAN+rVV10 single point with Bader charges (4 atoms, 392 k-points): 10 s on 4 vCPUs (AMD EPYC)."]}}